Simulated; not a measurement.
{"formula": "Cu2CdGeTe2S2", "space_group": "C2", "property": "infrared spectrum", "method": {"name": "r²SCAN, from the harmonic vibrations at Γ and the Born charges", "program": "dft", "known_error": "In our tests of r²SCAN on 200 measured infrared and Raman lines of 41 crystals, half of the frequencies were within 1.6% and nine in ten within 7%, soft ones worst, but no intensity was compared with a measurement."}, "notes": ["By symmetry, the optical modes are 10A + 11B, seen in both Raman and infrared spectra.", "Only a few kinds of bond are examined in naming a mode's motion, so it may also stretch others.", "The lines are at their harmonic, transverse frequencies. Stability away from Γ wasn't calculated. Intensities are areas, averaged over directions and for a mole of the formula as it's written. A relative one has the largest as 100. Brackets give the direction of the field that is absorbed. Only the main shares of the kinetic energy are given.", "The values leave out spin–orbit coupling.", "The remaining notes are on the crystal's structure and ground state.", "r²SCAN puts Cu's and Ag's filled d levels too high, so such a compound's gap is typically 0.6 to 1.1 eV too narrow, and can close."], "caution": "Some of these results are doubtful; see the notes after them.", "structure": {"cell": {"a": 12.505, "b": 5.831, "c": 5.839, "beta": 116.08}, "sites": [["Cu", "4c", 0.2502, 0, 0.3031], ["Cd", "2a", 0, 0.479, 0], ["Ge", "2b", 0, 0.0397, 0.5], ["Te", "4c", 0.142, 0.7794, 0.8721], ["S", "4c", 0.1306, 0.2427, 0.3984]], "relaxed_in": "r²SCAN", "starting_structure": "a calculated one from the Open Quantum Materials Database"}, "values": {"infrared_active_lines": 21, "strongest_line_cm-1": 333, "its_intensity_km_per_mol": 339, "total_intensity_km_per_mol": 1547, "highest_polar_longitudinal_frequency_cm-1": 345, "lines": [{"frequency_cm-1": 53, "symmetry": "B (⊥ b)", "relative_intensity": 1, "raman_active": true, "kinetic_energy": "Cd 34%, Te 31%, Cu 28%"}, {"frequency_cm-1": 53, "symmetry": "A (∥ b)", "relative_intensity": 0, "raman_active": true, "kinetic_energy": "Cd 34%, Te 34%, Cu 27%"}, {"frequency_cm-1": 73, "symmetry": "A (∥ b)", "relative_intensity": 2, "raman_active": true, "kinetic_energy": "Cu 76%"}, {"frequency_cm-1": 73, "symmetry": "B (⊥ b)", "relative_intensity": 0, "raman_active": true, "kinetic_energy": "Cd 61%, Te 18%"}, {"frequency_cm-1": 91, "symmetry": "B (⊥ b)", "relative_intensity": 3, "raman_active": true, "kinetic_energy": "Cu 39%, Ge 27%, Te 17%"}, {"frequency_cm-1": 93, "symmetry": "A (∥ b)", "relative_intensity": 0, "raman_active": true, "kinetic_energy": "Cu 52%, Te 27%"}, {"frequency_cm-1": 121, "symmetry": "B (⊥ b)", "relative_intensity": 4, "raman_active": true, "kinetic_energy": "Cu 81%"}, {"frequency_cm-1": 135, "symmetry": "A (∥ b)", "relative_intensity": 9, "raman_active": true, "kinetic_energy": "Cu 40%, Cd 31%, Te 24%"}, {"frequency_cm-1": 143, "symmetry": "B (⊥ b)", "relative_intensity": 26, "raman_active": true, "kinetic_energy": "Te 37%, Cd 36%, Cu 24%"}, {"frequency_cm-1": 144, "symmetry": "A (∥ b)", "relative_intensity": 16, "raman_active": true, "kinetic_energy": "Te 63%, Cu 29%"}, {"frequency_cm-1": 151, "symmetry": "B (⊥ b)", "relative_intensity": 4, "raman_active": true, "kinetic_energy": "Te 57%, Cu 38%"}, {"frequency_cm-1": 152, "symmetry": "A (∥ b)", "relative_intensity": 0, "raman_active": true, "kinetic_energy": "Te 59%, Cu 36%"}, {"frequency_cm-1": 173, "symmetry": "B (⊥ b)", "relative_intensity": 6, "raman_active": true, "kinetic_energy": "Cu 36%, Ge 28%, Te 19%"}, {"frequency_cm-1": 187, "symmetry": "A (∥ b)", "relative_intensity": 0, "raman_active": true, "kinetic_energy": "Ge 46%, Te 39%"}, {"frequency_cm-1": 229, "symmetry": "B (⊥ b)", "relative_intensity": 11, "raman_active": true, "kinetic_energy": "Ge 66%, Te 27%"}, {"frequency_cm-1": 253, "symmetry": "B (⊥ b)", "relative_intensity": 33, "raman_active": true, "kinetic_energy": "S 90%", "motion": "stretches Cu–S"}, {"frequency_cm-1": 265, "symmetry": "A (∥ b)", "relative_intensity": 59, "raman_active": true, "kinetic_energy": "S 93%"}, {"frequency_cm-1": 268, "symmetry": "B (⊥ b)", "relative_intensity": 98, "raman_active": true, "kinetic_energy": "S 80%"}, {"frequency_cm-1": 274, "symmetry": "A (∥ b)", "relative_intensity": 4, "raman_active": true, "kinetic_energy": "S 84%, Cu 15%", "motion": "stretches Cu–S"}, {"frequency_cm-1": 312, "symmetry": "A (∥ b)", "relative_intensity": 79, "raman_active": true, "kinetic_energy": "S 80%, Ge 19%", "motion": "stretches Ge–S"}, {"frequency_cm-1": 333, "symmetry": "B (⊥ b)", "relative_intensity": 100, "raman_active": true, "kinetic_energy": "S 73%, Ge 27%", "motion": "stretches Ge–S"}]}, "ground_state": {"method": "r²SCAN", "program": "dft", "energy_above_hull_meV_per_atom": 41, "magnetic_order": "none"}, "notes_on_the_results": {"notes": ["The second strongest line, at 268 cm⁻¹, is 98% as strong as the strongest, so a small error could make them change places.", "The Born charges, as means over directions and each element's atoms, are 0.84 for Cu, 2.45 for Cd, 2.64 for Ge, −1.23 for Te and −2.16 for S. A line's dipole needn't follow from the mean Born charges, since their principal values run from −1.94 to −0.50 for Te and from −3.06 to −1.32 for S."]}, "run_times": {"this_property": ["r²SCAN DFPT Γ-point phonons, permittivity and Born charges with their ground state (8 atoms, 200 k-points, further k-points of its own for the field's response): 2.8 min on 16 vCPUs (AMD EPYC)."]}}